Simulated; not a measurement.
{"formula": "RaNpO3", "space_group": "Imma", "property": "relaxed structure and formation energy", "method": {"name": "r²SCAN+U (U = 1 eV on Np)", "program": "dft", "known_error": "On 18 oxides and halides of Np and Pu in our tests, each left out of the fit of its elements' energies, it missed measured formation enthalpies by 0.04 eV per atom on average, but, partly against estimated enthalpies, it put some halides 0.05 to 0.27 too low."}, "notes": ["DFT took every step of the relaxation. No distortion of lower symmetry was looked for, except any that an order of spins or orbitals brings, so the crystal may be unstable against one.", "The values with spin–orbit coupling rest on a further run, with no atom moved and the spins started along c. All the others leave it out.", "The hull is built from a list of measured and predicted phases of these elements, in the same method. Most of those were relaxed by a learned potential and then loosely by DFT, which in a few left the potential's cell as it was.", "The energies of the metals with a U, and of O₂, F₂ and Cl₂, each have a shift that is fitted to measured formation enthalpies.", "A label such as O1 counts that element's sites, in the structure's order.", "The formation energy is relative to bcc Ra, Np's fitted energy and O₂'s fitted energy.", "Nearly all the compounds of Ra from which the hull is built are copies of like elements' compounds, so a missing competing phase is likelier than usual.", "The moments on neptunium are the spins alone, without the orbital moment, which opposes the spin and is usually as large or larger. The real moments on neptunium, and their order, may be quite different, or they may vanish.", "Radium and neptunium have no stable isotopes, so this crystal is radioactive.", "The formation energy isn't corrected for spin–orbit coupling.", "In our tests on NpO₂ and PuO₂, the gap in r²SCAN+U was 0.9 to 1.4 eV too narrow (against the measured gaps in McCleskey et al., J. Appl. Phys. 113, 013515, 2013).", "With spin–orbit coupling a gap in r²SCAN+U is usually too narrow, so it needn't be nearer the real one than the gap without.", "r²SCAN+U can choose the wrong magnetic order, or give one to a crystal that really has none."], "caution": "Some of these results are doubtful; see the notes after them.", "values": {"formation_energy_eV_per_atom": -3.385, "energy_above_hull_meV_per_atom": 0, "band_gap_eV": 2.4, "gap_is_direct": false, "least_direct_gap_eV": 2.5, "density_g_per_cm3": 9.59, "volume_Å3_per_atom": 17.71, "magnetic_order": "antiferromagnetic", "kind_of_order_is_decided_in_this_method": true, "net_moment_μB_per_formula_unit": 0.0, "band_gap_with_spin_orbit_eV": 2.21, "dimensions_of_bonding": 3, "is_polar": false, "nearest_neighbours_Å": {"Np–O": 2.25, "Ra–O": 2.82}, "neighbours": {"Ra": "11 O at 2.82 to 3.36 Å [1 more O at 3.51 Å]", "Np": "6 O at 2.25 Å [NpO₆ octahedron]", "O1": "2 Np at 2.25 Å (161° apart) and 3 Ra (1 at 2.82 and 2 at 3.17 Å)", "O2": "2 Np at 2.25 Å (166° apart) and 4 Ra (2 at 2.94 and 2 at 3.36 Å)"}, "shortest_distances_of_other_pairs_Å": {"Ra–Np": 3.85}, "lowest_mixture_of_other_formulas": [{"formula": "Ra3Np2O7", "space_group": "I4/mmm", "share_of_atoms": 0.8, "formation_energy_eV_per_atom": -3.256, "structure_is_by_analogy": true}, {"formula": "NpO2", "space_group": "Fm-3m", "share_of_atoms": 0.2, "formation_energy_eV_per_atom": -3.662, "structure_is_from": "the Materials Project"}], "energy_above_that_mixture_meV_per_atom": -48}, "structure": {"cell": {"a": 6.295, "b": 8.879, "c": 6.335}, "sites": [["Ra", "4e", 0, 0.25, 0.4961], ["Np", "4a", 0, 0, 0], ["O", "4e", 0, 0.25, 0.9414], ["O", "8g", 0.25, 0.0315, 0.25]], "relaxed_in": "r²SCAN+U (U = 1 eV on Np)", "before_relaxation": {"source": "a guess, made by putting other elements into another crystal's structure, with its cell estimated from like compounds, by learned potentials and a fit to DFT's volumes", "space_group": "Pnma", "cell": {"a": 6.266, "b": 8.845, "c": 6.315}, "sites": [["Ra", "4c", 0.0243, 0.25, 0.4911], ["Np", "4a", 0, 0, 0], ["O", "4c", 0.4812, 0.25, 0.5799], ["O", "8d", 0.2241, 0.544, 0.7247]]}}, "notes_on_the_results": {"notes": ["The crystal's relaxation began in space group Pnma with 20 atoms in the primitive cell, and ended within 0.03 Å of the higher symmetry of space group Imma.", "Through its 11 O, Ra shares faces with 4 Ra and 6 Np, edges with 2 Ra and 2 Np, and corners with 10 Ra. Through its 6 O, Np shares faces with 6 Ra, edges with 2 Ra, and corners with 6 Np (Np–O–Np 161 to 166°).", "Another structure of this formula, one built by analogy with a form of BaPuO₃, in space group Pnma, is level with the crystal, and has nearly the same volume.", "Occupations of the f shells' natural orbitals, out of 1 for each spin, with U = 1 eV on Np: Np, majority 0.99 × 3, 0.14 × 3, 0.00 and minority 0.11 × 2, 0.10, 0.04 × 3, 0.00. These 5f orbitals are found without spin–orbit coupling, which would mix them, so the real states are combinations of them.", "The electrons with a U may settle in several states, and this is the lowest that a search found in this cell.", "The band gap is indirect, from the zone-boundary point k = (0.5, 0.5, 0) to Γ. The least direct gap lies at Γ. Here k is in the reciprocal axes of the conventional cell."]}, "run_times": {"relaxation_and_ground_state": ["r²SCAN+U single point, 19 runs: from 49 s (20 atoms, 24 k-points, light settings) to 12 min (40 atoms, 12 k-points, spin-polarised, light settings) on 4 vCPUs (Intel Xeon), summing to 79 min.", "r²SCAN+U single point, 7 runs: from 35 s to 2.4 min (both of those: 40 atoms, 16 k-points, spin-polarised, light settings) on 16 vCPUs, summing to 9.4 min.", "r²SCAN+U search for the lowest filling of the orbitals, 2 runs (20 atoms, 8 k-points, spin-polarised, light settings): 92 to 94 s each on 4 vCPUs (Intel Xeon).", "r²SCAN+U relaxation, 5 runs (20 atoms, spin-polarised): from 3.6 min (120 k-points, 2 steps) to 7.4 min (36 k-points, 11 steps) on 16 vCPUs (Intel Xeon), summing to 26 min.", "r²SCAN+U single point with band energies, 3 runs (10 atoms, 6×6×6 k-mesh, spin-polarised): from 43 s (bands at 37 k-points) to 61 s (bands at 15 k-points) on 16 vCPUs (Intel Xeon), summing to 2.7 min.", "r²SCAN+U single point with band energies (10 atoms, 45 k-points, bands at 12 k-points, spin-polarised): 61 s on 4 vCPUs (Intel Xeon).", "r²SCAN+U+SOC single point with band energies, 2 runs (10 atoms, 45 k-points): 61 s (with a search for the band edges over many further k-points) and 77 s (bands at 12 k-points) on 16 vCPUs.", "Together these used 16 vCPU-hours."]}}